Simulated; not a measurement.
{"formula": "LaOs4Sb12", "space_group": "Im-3", "property": "the elastic constants, and the bulk, shear and Young's moduli, in a hybrid", "method": {"name": "small strains in a hybrid, starting from the crystal as relaxed in r²SCANh", "program": "dft", "run_in": "r²SCANh", "in_general": "The crystal is strained slightly along each independent direction, in the hybrid that relaxed it and its own magnetic order. Each cell's atoms are relaxed on a coarse k-mesh, and r²SCAN's change of stress on a fine one corrects for that, except in a magnetic or correlated insulator, or where a strain nearly closes r²SCAN's gap. The moduli are Hill's means at 0 K. The DFT code relaxes the crystal and each strained cell's atoms, and gives the stresses. Our own scripts combine them and fit the constants.", "caveats": ["Those differ slightly, which adds to the error of any difference between the runs, and can by itself fail a check."]}, "caution": "Some of these results are doubtful; see the notes after them.", "values": {"bulk_modulus_in_GPa": 116, "shear_modulus_in_GPa": 66, "Young's_modulus_in_GPa": 166}, "structure": {"cell": {"a": 9.335}, "sites": [["La", "2a", 0, 0, 0], ["Os", "8c", 0.25, 0.25, 0.25], ["Sb", "24g", 0, 0.1567, 0.3401]], "relaxed_in": "r²SCANh", "starting_structure": "a calculated one from the Materials Project"}, "notes_on_the_results": {"notes": ["The DFT code strained the relaxed crystal in r²SCANh. Its largest moment is 0.10 μB. Its stresses are corrected for a coarse k-mesh by runs of r²SCAN. r²SCAN has next to no gap there, so a second coarse mesh checks that correction. With unscreened exchange a metal's shear constants may be further off.", "Elastic constants in GPa (atoms relaxed under strains of about 2%): C₁₁ = 237, C₁₂ = 55.3, C₄₄ = 52.9.", "A polycrystal, by Hill's mean: bulk modulus 116 GPa, shear modulus 65.8 GPa, Young's modulus 166 GPa, Poisson's ratio 0.26.", "With 27 k-points on the coarse mesh in place of 8, the bulk and shear moduli are 116 and 65.4 GPa, and single strains' stiffnesses move by up to 2%.", "Held at r²SCANh's lattice and not its own, and with its atoms relaxed, r²SCAN gives a bulk modulus of 116 GPa and a shear modulus of 63.0 GPa."], "on_the_method": {"caveats": ["The DFT code strained the relaxed crystal in r²SCANh. Its largest moment is 0.10 μB. Its stresses are corrected for a coarse k-mesh by runs of r²SCAN.", "r²SCAN has next to no gap there, so a second coarse mesh checks that correction. With unscreened exchange a metal's shear constants may be further off.", "With 27 k-points on the coarse mesh in place of 8, the bulk and shear moduli are 116 and 65.4 GPa, and single strains' stiffnesses move by up to 2%."]}}, "run_times": {"this_calculation": ["r²SCAN relaxation in a fixed cell for the elastic constants, 6 runs (17 atoms, 7×7×7 k-mesh, spin-polarised, 5 steps): 94 s to 20 min each on 16 vCPUs, summing to 40 min.", "r²SCANh relaxation in a fixed cell for the elastic constants, 6 runs (17 atoms, 2×2×2 k-mesh, spin-polarised): from 5.1 min to 10 min (both of those: 4 steps) on 16 vCPUs, summing to 47 min.", "r²SCAN single point for the elastic constants, 5 runs (17 atoms): from 6 s (2×2×2 k-mesh) to 10 s (3×3×3 k-mesh) on 4 vCPUs (AMD EPYC), summing to 40 s.", "r²SCAN single point for the elastic constants, 3 runs (17 atoms, 7×7×7 k-mesh): 19 to 83 s each on 16 vCPUs (Intel Xeon), summing to 2.6 min.", "r²SCANh single point for the elastic constants (17 atoms, 3×3×3 k-mesh): 67 s on 32 vCPUs (AMD EPYC).", "r²SCANh single point for the elastic constants (17 atoms, 3×3×3 k-mesh): 3.2 min on 16 vCPUs (Intel Xeon).", "Together these used 25 vCPU-hours."]}}